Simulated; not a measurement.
{"formula": "Al4GeO8", "space_group": "C2/m", "property": "pair of antisites", "of": {"defect": "Al and Ge on each other's sites", "charge": 0}, "method": {"name": "r²SCAN supercell, relaxed in a fixed cell", "program": "dft", "known_error": "It wasn't checked against measurement; in our tests larger cells changed it by up to 0.52 eV, and may change it by more where the two atoms aren't neighbours or leave their sites."}, "notes": ["Two nearby atoms of unlike elements, from among Al and Ge, were exchanged in a supercell of 104 atoms that repeats every 10.8 Å, and all atoms were relaxed in the fixed cell.", "Only the neutral defect was calculated, though in a crystal with a gap a charged one may cost less.", "An element's sites are numbered in the order in which the structure lists them.", "The remaining notes are on the crystal's structure and ground state.", "The gap in r²SCAN is typically 20 to 30% too narrow, by our tests."], "values": {"energy_to_exchange_two_nearby_atoms_eV": 0.44}, "structure": {"cell": {"a": 11.731, "b": 2.911, "c": 9.144, "beta": 124.61}, "sites": [["Al", "4i", 0.2396, 0, 0.6357], ["Al", "4i", 0.4622, 0, 0.2856], ["Ge", "2a", 0, 0, 0], ["O", "4i", 0.1072, 0, 0.69], ["O", "4i", 0.1651, 0, 0.2205], ["O", "4i", 0.3557, 0, 0.5403], ["O", "4i", 0.4386, 0, 0.0773]], "relaxed_in": "r²SCAN", "starting_structure": "a calculated one, made by putting other elements into a structure from the Materials Project or the Crystallography Open Database and relaxing it with the learned potential PET-OMat"}, "ground_state": {"method": "r²SCAN", "program": "dft", "energy_above_hull_meV_per_atom": 16, "magnetic_order": "none"}, "notes_on_the_results": {"notes": ["The cheapest pair is Al2–Ge (3.23 Å), whose exchange takes 0.44 eV.", "The mean distance to the atoms that were nearest to each site goes from 1.76 to 1.75 Å with Ge on Al2's site (4 O) and from 1.90 to 1.91 Å with Al on Ge's site (6 O, which end at 1.84 to 2.01 Å).", "The crystal's gap in r²SCAN is 4.80 eV, and the swap leaves no level deep in it, and no free electrons or holes. Its filled levels lie up to about 0.2 eV above the valence band.", "A learned potential (PET-OMat) gave DFT its first guesses, and found no other low minimum by pushing the atoms around this pair, leaving aside any in which it goes back. Also relaxed: Al1–Ge (3.31 Å), 0.02 eV higher."]}, "run_times": {"this_property": ["The learned potential PET-OMat, relaxations of a supercell with an antisite pair (104 atoms, 2 defect positions): 61 s on 16 vCPUs (Intel Xeon).", "r²SCAN relaxation in a fixed cell, 3 runs (104 atoms, 9 k-points): from 29 s to 33 s (both of those: 5 steps) on 16 vCPUs (AMD EPYC), summing to 93 s.", "r²SCAN single point, 6 runs (104 atoms): from 27 s (16 k-points) to 53 s (9 k-points, spin-polarised) on 16 vCPUs (AMD EPYC), summing to 4.3 min.", "r²SCAN single point, 2 runs (13 atoms): 12 s (72 k-points) and 17 s (128 k-points) on 4 vCPUs (AMD EPYC).", "Together these used 1.9 vCPU-hours.", "Its runs, timed or not, include those on the perfect crystal."]}}